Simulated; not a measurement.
{"formula": "Ba4AgAuO6", "space_group": "Cmcm", "property": "point defect", "of": {"defect": "Ag vacancy"}, "method": {"name": "r²SCAN supercell at one k-point, searched from several starting structures in PBEsol, corrected for its size, and set against HSE06's band edges", "program": "VASP 6.6.1, with our DFT code for the band edges and the permittivity, and pydefect 0.10.1 for the correction", "known_error": "This sort of defect wasn't checked systematically, but donors' levels deeper than 0.1 eV were 0.4 eV from measured ones on average, and anion vacancies' 0.6 eV, and localised holes were up to 0.8 eV too deep; formation energies were 0.5 eV off for Schottky and Frenkel pairs, nearly all in halides, and a like calculation of neutral oxygen vacancies was 0.8 eV off."}, "notes": ["Charges from +1 to −1 were calculated, in a supercell of 72 atoms whose images lie 10.9 Å apart. There, at one mean-value k-point, away from Γ, VASP relaxed eight defect structures with PBEsol, and then, with r²SCAN, the best at each charge that the defect held. A relaxation stops, often at its first step in the second functional, once it is predicted to gain under 4 meV more in the first or 8 meV in the second, and that gain is counted. One that runs out of steps may have up to 50 meV left. The size correction (after Kumagai and Oba) uses a static permittivity of 12 to 20 by axis.", "The remaining notes are on the crystal's structure and ground state.", "r²SCAN puts Cu's and Ag's filled d levels too high, so such a compound's gap is typically 0.8 to 1.5 eV too narrow, and can close."], "caution": "Some of these results are doubtful; see the notes after them.", "values": {"host_band_gap_eV": 3.06, "stable_charges": [0, -1], "further_charges_may_be_stable": true, "transition_levels": [{"charges": "0/-1", "above_valence_band_eV": 0.61, "below_conduction_band_eV": 2.45, "kind": "hole localised at the defect"}], "formation_energy_with_fermi_level_at_valence_band_top_eV": {"0": 1.39, "-1": 2.01}, "formation_energy_with_fermi_level_in_mid_gap_eV": 0.48, "growth_for_these_energies": {"favours_the_defect": "most", "chemical_potentials_from_elements_at_0_K_eV": {"Ag": -0.14}, "in_equilibrium_with": ["O₂ gas at 1000 K and 1 bar", "solid Ba₅Au₂O₈ (structure by analogy)", "solid Ba₉Au₂O₁₂ from the Materials Project"]}, "opposite_growth": {"chemical_potentials_from_elements_at_0_K_eV": {"Ag": 0.0}, "in_equilibrium_with": ["elemental Ag"], "adds_to_formation_energy_eV": 0.14}, "unpaired_electrons": {"0": 1, "-1": 0}, "capture_of_a_carrier": {"charge_before": 0, "captures": "electron", "zero_phonon_line_eV": 2.45, "relaxation_energy_eV": 0.67, "mean_phonon_energy_meV": 28, "huang_rhys_factor": 24.5, "classical_barrier_to_nonradiative_capture_eV": 1.17, "emission_peak_if_radiative_eV": 1.77, "emission_width_at_300_K_eV": 0.46}}, "structure": {"cell": {"a": 13.258, "b": 5.807, "c": 11.431}, "sites": [["Ag", "4c", 0, 0.4052, 0.25], ["Ba", "8e", 0.3536, 0, 0], ["Ba", "8g", 0.1457, 0.9338, 0.25], ["Au", "4a", 0, 0, 0], ["O", "8e", 0.1538, 0, 0], ["O", "8f", 0, 0.27, 0.6089], ["O", "8g", 0.1598, 0.4022, 0.25]], "relaxed_in": "r²SCAN", "starting_structure": "a measured one from the Crystallography Open Database"}, "ground_state": {"method": "r²SCAN", "program": "our DFT code", "energy_above_hull_meV_per_atom": 0, "magnetic_order": "none"}, "notes_on_the_results": {"notes": ["Aligned by the mean electrostatic potential, HSE06's valence-band top lies 0.54 eV below r²SCAN's, and its conduction-band bottom 0.34 eV above r²SCAN's, whose gap is 2.18 eV with the supercell's settings. These values leave out spin–orbit coupling, which hardly changes the ground state's gap. Unless it is said below, a deep level stays put while those edges move, so its depth changes by that edge's shift.", "At the level (0/−1) the hole is localised on a single O (one with 5 Ba neighbours). Its energy is taken from the orbital that it empties, in the distorted cell with that orbital filled, since r²SCAN would spread it out, and moves with the valence-band top from r²SCAN to HSE06. It isn't known whether the defect can turn positive, since no starting structure put a second hole into the first one's distortion.", "At a charge of −1, its 4 nearest O (at first 2.12 to 2.48 Å away) move by up to 0.2 Å outwards. At a charge of 0 the defect has the localised hole. 78% of its orbital is on one O, with 11% on one Ba nearby. The O's 5 bonds to Ba, of 2.46 to 3.04 Å, change by between −0.06 and +0.28 Å.", "At a charge of 0 the defect can capture an electron from the conduction-band bottom, which frees 2.45 eV. The atoms then move, by 4.4 amu^½ Å in mass-weighted distance, and give 0.67 eV to phonons, so the emission peaks at 1.77 eV. Of that relaxation, 0.24 eV is the correction for the cell's size, mostly for the ions' polarisation beyond it. The motion and its forces are only those within the cell. By the forces that set off that motion, the phonons' mean energy is 28 meV, and so the Huang–Rhys factor is 24. That makes the band 0.32 eV wide at half its height in the cold, and 0.46 eV at 300 K. The two states' parabolas cross 1.2 eV up, which is the classical barrier to capture without light. Any error in HSE06's gap passes into these energies. Stiff modes rule the phonons' mean energy, so the Huang–Rhys factor is a lower bound. The electron is taken from its band's edge, though by this method it first traps itself in this crystal, by 0.78 eV, which would lower the zero-phonon line by as much. In our tests in GaN, this method's emission peaks were 0.15 to 0.9 eV too low.", "O₂ is taken as no richer than at 1000 K and 1 bar, and all else is at 0 K. With the Fermi level less than 1.05 eV below the conduction-band bottom its energy is below zero, so it would form until it had pushed the Fermi level back.", "HSE06 often makes so wide a gap too narrow, by a few tenths of an eV or, in the widest, by over 2 eV, so levels may lie further from one edge or both than is given, and one just inside the true gap may be missed. The edges' error also passes into the formation energies of charged states, and of those with a shallow or localised carrier."]}, "run_times": {"this_property": ["Our DFT code, r²SCAN single point (24 atoms, 24 k-points): 23 s on 4 vCPUs (AMD EPYC).", "Our DFT code, HSE06 single point with band energies (24 atoms, 24 k-points, bands at 5 k-points): 4.9 min on 16 vCPUs (AMD EPYC).", "Our DFT code, r²SCAN single point with band energies (24 atoms, 75 k-points, bands at 4 k-points): 11 s on 16 vCPUs (AMD EPYC).", "Our DFT code, r²SCAN DFPT Γ-point phonons, permittivity and Born charges with their ground state (24 atoms, 40 k-points, further k-points of its own for the field's response): 8.4 min on 16 vCPUs (Intel Xeon).", "pydefect, finite-size charge corrections, 11 runs: 2 to 5 s each on 4 vCPUs (AMD EPYC), summing to 31 s.", "Its runs, timed or not, include those on the perfect crystal, and any on an element, but not those behind its hull of competing phases."]}}